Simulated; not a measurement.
{"step": "H in the O vacancy + H on a nearby anion → the vacancy + H₂, in a cell of charge +2", "site": "a vacancy of O", "place": "0.5 Å into the amorphous SiO₂ from interface 1, amorphous Al₂O₃ under amorphous SiO₂", "stack": "amorphous Al₂O₃ on amorphous SiO₂", "series": ["the reactions of one O vacancy (at O196, a vacancy of O) in a stack of amorphous Al₂O₃ on amorphous SiO₂, by the reagent", "the step H in the O vacancy + H on a nearby anion → the vacancy + H₂, in a cell of charge +2, at the O vacancy of amorphous SiO₂ in a stack of amorphous Al₂O₃ on amorphous SiO₂, by its depth at interface 1, amorphous Al₂O₃ under amorphous SiO₂"], "model": "The clean cell has 235 atoms and is 11.0 × 11.0 Å in the plane. It repeats 11 Å of amorphous Al₂O₃ and 13 Å of amorphous SiO₂, with no vacuum. The periodic stack has 11 Å of amorphous Al₂O₃ and 13 Å of amorphous SiO₂, with two abrupt interfaces and no hydrogen. Both glasses were melted and quenched together, with walls to keep their cations from mixing, on the learned potential NEP89, and then annealed on the learned potential PET-MAD, while a restraint kept the layers from polarising along the normal. This one was chosen from 8 that r²SCAN relaxed, by their energies, gaps, built-in fields and odd coordinations. r²SCAN aged it by keeping whichever of 140 local disturbances lowered it, and relaxed its atoms and its period at a fixed area. It is one model of many possible local structures.", "method": "Plane-wave PAW DFT in our DFT code, with waves that fade out about a cutoff of 510 eV and end at 561, the one k-point (¼, ¼, ¼) and 0.01 eV of Gaussian smearing. A model of springs sketched routes for this step, with its possible partners and the sides from which they meet. A learned potential followed those, and proposed 4 routes. The meta-GGA r²SCAN took a single point at each one's top, and relaxed the ends of each, with all atoms free in a fixed lattice. It ran a climbing-image nudged elastic band of five inner images on 1 of them. The screened hybrid HSE06 then relaxed that route's ends and band again. The values in the double range-separated hybrid HISS are single points on HSE06's structures. A charge's periodic images are removed by this study's own solution of Komsa and Pasquarello's model for layered dielectrics. A band edge is the bulk's in the same functional, lined up by the potential in its layer. Every functional's start, top and end were solved with a search for lower electronic states. This is one step at one site of one model, and another mechanism can be lower. The energies have no vibrations, tunnelling or temperature.", "known_errors": "Against 10 measured activation energies of H₂'s reaction with dangling bonds and of the H's loss, with zero-point terms, HSE06 was 0.35 eV off on average (16% of their size). That missed our marks, but beat predicting no change between like cases. The others' mean misses were: HISS 0.36 eV (17%), r²SCAN 0.39 eV (18%). At the Si and Ge of a channel, its barriers counted from H₂ in the gas were on average 0.33 eV too low (21%), and its energies to free an H atom 0.48 eV too high (18%). Some of the measured barriers count from H₂ dissolved in the oxide, which could move that first error by 0.1 eV (6%) either way. Those are all in Si, SiGe, SiC or SiO₂, and no other material's, passivant's or step's energy was checked. In 162 cases drawn at random, a wider search from another seed found a top over 0.1 eV lower in r²SCAN for 11, by up to 1.05 eV (65% of its barrier). In 124 cases, VASP's r²SCAN barrier on the same structures differed by 0.01 eV on average (0.9%).", "notes": ["In HSE06 and r²SCAN the program warned that an end may lie above its minimum, which would make the barrier from it too low.", "In r²SCAN another route's end, with the products placed otherwise, lies 0.08 eV under this one's, so the barrier from there is that much higher."], "conventions": "The reaction energy is the end's less the start's. Each is this route's own local minimum, with the reactants or the products side by side, and their lowest form can lie well under it. Atoms keep their numbers in the clean stack, but for added ones and the site's own H, which follow those, and z runs across the layers. Each near atom is given in one periodic image, so a bond may cross the cell's edge. An IAO charge is an atom's charge in our DFT code's intrinsic atomic orbitals. This thin cell's gap is wider than the bulk's, so it can hold a carrier on atoms that it would leave in a thick layer.", "bonds_in_HSE06": {"broken": ["Al8–O118", "Si149–H236", "O171–H237"], "formed": ["O118–Si149", "H236–H237"]}, "barrier_eV": {"HSE06": 1.5, "HISS": 1.56, "r²SCAN": 1.48}, "reverse_barrier_eV": {"HSE06": 0.27, "HISS": 0.3, "r²SCAN": 0.21}, "reaction_energy_eV": {"HSE06": 1.23, "HISS": 1.26, "r²SCAN": 1.26}, "agreement_of_the_functionals": {"spread_of_the_barrier": "0.08 eV, or 5% of HSE06's barrier", "all_give_the_reaction_energy_one_sign": true}, "paths": {"HSE06": {"distance_along_it_angstrom": [0.0, 1.27, 2.42, 3.7, 5.14, 7.01, 8.78], "uncorrected_energy_eV": [0.0, 0.98, 1.02, 1.66, 1.52, 1.62, 1.53], "lengths_angstrom": {"Al8–O118": [1.92, 2.09, 2.39, 2.48, 2.45, 2.44, 2.44], "Al39–H236": [2.11, 1.76, 1.62, 1.82, 2.43, 3.73, 5.06], "O118–Si149": [3.04, 2.02, 1.74, 1.7, 1.71, 1.71, 1.71], "Si149–H236": [1.5, 1.8, 2.4, 2.7, 2.78, 3.57, 4.47], "O171–H237": [0.97, 0.97, 0.97, 1.44, 2.31, 2.4, 2.9], "O207–H237": [2.71, 2.66, 2.65, 2.54, 2.79, 3.33, 4.0], "H236–H237": [3.07, 2.82, 2.09, 0.89, 0.76, 0.75, 0.74]}}, "r²SCAN": {"distance_along_it_angstrom": [0.0, 1.24, 2.27, 3.57, 5.2, 7.05, 8.5], "uncorrected_energy_eV": [0.0, 0.99, 1.1, 1.64, 1.55, 1.62, 1.56], "lengths_angstrom": {"Al8–O118": [1.92, 2.09, 2.37, 2.46, 2.42, 2.41, 2.41], "Al39–H236": [2.1, 1.78, 1.62, 1.82, 2.65, 3.93, 5.04], "O118–Si149": [3.05, 2.12, 1.75, 1.71, 1.72, 1.72, 1.72], "Si149–H236": [1.5, 1.77, 2.38, 2.7, 2.87, 3.66, 4.45], "O171–H237": [0.97, 0.97, 0.97, 1.45, 2.31, 2.4, 2.83], "O207–H237": [2.71, 2.66, 2.66, 2.54, 2.85, 3.42, 3.96], "H236–H237": [3.05, 2.74, 2.11, 0.89, 0.75, 0.74, 0.74]}}}, "hydrogen's_vibrations_in_r²SCAN": {"moving_atoms_with_all_others_held": ["H236", "H237"], "harmonic_modes_per_cm": {"start": [455, 799, 901, 1102, 2119, 3584], "top": ["105i", 520, 888, 1231, 1393, 2330], "end": [111, 161, 197, 230, 318, 4394]}, "zero_point_energy_to_add_eV": {"barrier": {"H": -0.161, "D": -0.114}, "reverse_barrier": {"H": 0.059, "D": 0.042}, "reaction_energy": {"H": -0.22, "D": -0.156}}}, "rates": {"about": "Estimates as (kT/h) exp(−barrier/kT), with any zero-point term above, and with no entropy or tunnelling. They are for atoms that already lie as at that end, so the supply of a reactant isn't in them. A barrier under 0.15 eV has none, nor has a path with no top between its ends, or an end that is held or that lies over a dip. The isotope ratio is from the harmonic partition functions of the modes above. An error of 0.1 eV is a factor of 18 at 125 °C, and of 6 at 400 °C.", "forward at 125 °C": {"log10_per_second": {"HSE06": -4.0, "HISS": -4.8, "r²SCAN": -3.8}, "spread_in_decades": 1.0, "rate_over_that_with_D_for_every_moving_H": 4.3}, "forward at 400 °C": {"log10_per_second": {"HSE06": 3.1, "HISS": 2.7, "r²SCAN": 3.3}, "spread_in_decades": 0.6, "rate_over_that_with_D_for_every_moving_H": 2.5}, "reverse at 125 °C": {"log10_per_second": {"HSE06": 8.8, "HISS": 8.4, "r²SCAN": 9.5}, "spread_in_decades": 1.1, "rate_over_that_with_D_for_every_moving_H": 1.6}, "reverse at 400 °C": {"log10_per_second": {"HSE06": 10.7, "HISS": 10.5, "r²SCAN": 11.1}, "spread_in_decades": 0.6, "rate_over_that_with_D_for_every_moving_H": 1.8}}, "electrons_in_HSE06": {"gap of amorphous Al₂O₃, eV": 5.44, "start": {"iao_charges": {"H236": -0.19, "H237": 0.44, "Si149": 1.62, "Al39": 1.34, "O207": -0.88}, "localised orbitals over the valence edge of amorphous Al₂O₃": [{"eV": 4.68, "spin": "both", "filling": 0.0, "largest_shares": {"H236": 0.13, "Al39": 0.11, "O94": 0.05, "Al23": 0.04}}]}, "top": {"iao_charges": {"H236": -0.18, "H237": 0.25, "Si149": 1.78, "Al39": 1.3, "O207": -0.87}, "localised orbitals over the valence edge of amorphous Al₂O₃": [{"eV": 5.61, "spin": "both", "filling": 0.0, "largest_shares": {"H236": 0.07, "Al39": 0.06, "H237": 0.06, "O213": 0.04}}]}, "end": {"iao_charges": {"H236": 0.02, "H237": -0.02, "Si149": 1.79, "Al39": 1.4, "O207": -0.87}, "localised orbitals over the valence edge of amorphous Al₂O₃": [{"eV": 4.5, "spin": "both", "filling": 0.0, "largest_shares": {"Al39": 0.14, "O213": 0.05, "O206": 0.04, "O94": 0.04}}]}}, "ends_in_HSE06": {"start": [{"atom": "H236", "bonds_angstrom": {"Si149": 1.496}}, {"atom": "H237", "bonds_angstrom": {"O171": 0.968}}, {"atom": "Si149", "bonds_angstrom": {"H236": 1.496, "O85": 1.582, "O207": 1.613, "O64": 1.651}, "bond_angles_degrees": [106.5, 107.4, 108.2, 109.9, 112.2, 112.4]}, {"atom": "Al39", "bonds_angstrom": {"O94": 1.718, "O122": 1.733, "O213": 1.84, "O206": 1.894}, "bond_angles_degrees": [81.7, 85.2, 97.2, 103.1, 147.1, 166.4]}, {"atom": "O207", "bonds_angstrom": {"Si149": 1.613, "Al4": 1.827, "Al8": 2.004}, "bond_angles_degrees": [98.6, 122.1, 138.8]}], "end": [{"atom": "H236", "bonds_angstrom": {"H237": 0.745}}, {"atom": "H237", "bonds_angstrom": {"H236": 0.745}}, {"atom": "Si149", "bonds_angstrom": {"O85": 1.575, "O207": 1.587, "O64": 1.664, "O118": 1.708}, "bond_angles_degrees": [92.9, 105.1, 110.6, 112.9, 113.9, 118.0]}, {"atom": "Al39", "bonds_angstrom": {"O94": 1.71, "O122": 1.732, "O213": 1.836, "O206": 1.852}, "bond_angles_degrees": [83.6, 84.1, 97.4, 103.4, 155.4, 159.7]}, {"atom": "O207", "bonds_angstrom": {"Si149": 1.587, "Al4": 1.886, "Al8": 1.907}, "bond_angles_degrees": [99.1, 101.9, 156.7]}]}, "near_atoms_in_HSE06_angstrom": {"start": {"H237": [0.6, -1.59, 1.26], "H236": [-1.19, 0.37, -0.28], "O171": [1.28, -1.23, 0.67], "O206": [0.93, 1.96, -0.34], "Al39": [-0.71, 2.17, -1.27], "Al4": [1.14, -1.98, -1.16], "O207": [-0.68, -1.93, -1.1], "Si131": [2.49, -0.44, 1.67], "Si149": [-1.86, -0.93, -0.63], "O85": [-2.7, -1.51, 0.57], "O218": [1.51, -0.97, -2.64], "O94": [0.36, 2.3, -2.61], "O122": [-1.71, 2.99, -0.12], "Al23": [1.0, 0.74, -3.3], "O64": [-2.84, -0.64, -1.93], "O213": [-2.26, 1.94, -2.23], "O222": [2.33, -1.14, 3.07], "Al6": [1.95, 2.76, -1.75], "Al31": [-2.29, 0.5, -3.28], "O178": [0.84, -3.61, -1.85], "O103": [-1.62, -3.57, 1.81], "Al8": [-1.06, -3.59, -2.16], "Si150": [-3.09, -2.92, 1.38], "O118": [-2.96, -3.41, -1.99], "Al50": [-3.22, 3.36, -1.42], "O86": [1.14, 4.49, -1.16], "O77": [-1.41, -4.74, -0.54], "O125": [-1.23, -2.99, -3.92], "Al11": [-4.06, -2.02, -2.06], "O109": [0.68, -1.6, 4.99], "O201": [-1.5, -0.57, 5.66]}, "top, those over 0.1 Å from the start": {"H237": [0.0, 0.0, 0.0], "H236": [-0.75, 0.34, -0.35], "O171": [1.12, -0.83, 0.39], "O206": [1.07, 2.08, -0.25], "Al39": [-0.63, 1.98, -1.12], "O207": [-0.73, -2.08, -1.27], "Si131": [2.24, -0.38, 1.56], "Si149": [-2.26, -1.79, -0.98], "O85": [-2.68, -1.64, 0.54], "O94": [0.38, 2.17, -2.5], "O64": [-2.95, -0.67, -1.98], "O222": [2.02, -1.13, 2.94], "O178": [1.01, -3.62, -1.84], "Al8": [-0.78, -3.76, -2.19], "Si150": [-3.04, -2.97, 1.48], "O118": [-3.12, -3.08, -1.7], "Al50": [-3.12, 3.34, -1.39], "O86": [1.26, 4.5, -1.16], "O77": [-1.42, -4.65, -0.59], "O125": [-1.3, -3.14, -3.84], "Al11": [-4.38, -1.84, -2.21]}, "end, those over 0.1 Å from the start": {"H237": [-0.91, -0.52, 2.4], "H236": [-1.09, -0.2, 3.05], "O171": [1.2, -1.05, 0.48], "Al39": [-0.63, 2.31, -1.32], "Al4": [1.15, -1.9, -1.05], "O207": [-0.72, -2.02, -1.29], "Si131": [2.27, -0.48, 1.55], "Si149": [-2.25, -1.76, -0.97], "O85": [-2.68, -1.62, 0.54], "O64": [-2.93, -0.62, -1.98], "O222": [2.17, -1.15, 3.0], "O178": [1.0, -3.61, -1.84], "Al8": [-0.79, -3.7, -2.2], "Si150": [-3.05, -2.94, 1.48], "O118": [-3.09, -3.05, -1.72], "O77": [-1.42, -4.63, -0.58], "O125": [-1.3, -3.11, -3.86], "Al11": [-4.36, -1.81, -2.22]}}, "run_times": ["r²SCAN relaxation in our DFT code (235 atoms): 40 s on 16 vCPUs (AMD EPYC).", "r²SCAN single point with a search for lower states in our DFT code, 4 runs (235 to 236 atoms): 67 to 659 s each on 16 vCPUs (AMD EPYC, Intel Xeon).", "sketches of the reaction's routes from a model of springs: 5 s on 2 vCPUs (AMD EPYC).", "searches for saddles and their ends with a learned potential, and not DFT (236 atoms): 87 s on one shared H100.", "r²SCAN single point in our DFT code, 4 runs (236 atoms): 28 to 61 s each on 16 vCPUs (AMD EPYC, Intel Xeon, Intel Xeon Platinum 8488C).", "r²SCAN relaxation of a reaction's end in our DFT code, 8 runs (236 atoms): 68 to 199 s each on 16 vCPUs (AMD EPYC, Intel Xeon).", "r²SCAN elastic band in our DFT code (236 atoms): 1,318 s on 16 vCPUs (AMD EPYC).", "HSE06 relaxation in our DFT code (235 atoms): 16 s on one H200.", "HSE06 single point with a search for lower states in our DFT code (235 atoms): 25 s on one H200.", "HSE06 relaxation of a reaction's end in our DFT code, 2 runs (236 atoms): 163 to 298 s each on 16 vCPUs (AMD EPYC, Intel Xeon).", "HSE06 elastic band in our DFT code (236 atoms): 9,138 s on 16 vCPUs (Intel Xeon).", "HSE06 single point with a search for lower states in our DFT code, 3 runs (236 atoms): 26 s each on one H100.", "HISS single point with a search for lower states in our DFT code, 3 runs (236 atoms): 40 to 42 s each on one H100.", "HISS single point with a search for lower states in our DFT code (235 atoms): 36 s on one H200.", "r²SCAN displacements of hydrogen in our DFT code, 3 runs (236 atoms): 214 to 342 s each on 16 vCPUs (Intel Xeon)."]}